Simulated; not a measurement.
{"formula": "BaZnSiO4", "space_group": "Cm", "property": "orbital make-up of the electronic states", "method": {"name": "r²SCAN, with Löwdin's projections of the states", "program": "our DFT code", "known_error": "In our tests on 61 crystals, our DFT code and VASP agreed within 0.05 eV on a centre and 1 point on a share nine times in ten, but another choice of orbitals often changes a share by 10 to 60% of itself, and typically moves a centre by 0.1 eV, or by 0.3 for an early metal's d and 0.7 for a metal's p."}, "notes": ["Our DFT code projects the states on free atoms' orbitals, made orthogonal by Löwdin's method, and our own script averages over energy, so counts and shares are approximate.", "A shell's centre is the mean energy of the middle 80% of its filled states, over all its element's atoms, and its marks are the means around their 10% and 90% points. Its count includes its share of the bonds, so a formally empty shell has one too.", "What a shell has below the lowest energy that is counted, as in the 2s bands of N, O and F, is left out, so its count can be short.", "In our tests against measurement (in arXiv:1505.05245 and arXiv:2007.11150), r²SCAN put the d states of Zn and Cd 1.6 to 3.2 eV too high.", "Energies are from the valence-band top, and states are counted down to −12 eV, or −17 for Ba 5p and Zn 3d. A shell may have gaps between its marks, so its centre is a mean and needn't be a level. Weight in a distant band can pull a mark far out, and the centre too.", "The shares of the highest filled and the lowest empty state are means over any states that are degenerate with them. Those within 0.3 eV can differ, since a flatter band nearby can outweigh that state.", "The empty d shell of Ba is projected on for the shares, and not for the counts.", "The d shell of Ba is wide enough to take in part of the neighbours' states, so its weight in the filled states can be too high.", "These states are calculated without spin–orbit coupling, which would split Ba 5p.", "The remaining notes are on the crystal's structure and ground state.", "The gap in r²SCAN is typically 20 to 30% too narrow, by our tests."], "caution": "Some of these results are doubtful; see the notes after them.", "values": {"filled_shells": {"Ba 5p": {"electrons_per_atom": 5.9, "centre_eV": -10.97, "lower_mark_eV": -11.1, "upper_mark_eV": -10.4}, "Zn 3d": {"electrons_per_atom": 9.9, "centre_eV": -4.24, "lower_mark_eV": -5.4, "upper_mark_eV": -1.6}, "Si 3p": {"electrons_per_atom": 0.9, "centre_eV": -3.75, "lower_mark_eV": -5.4, "upper_mark_eV": -1.7}, "O 2p": {"electrons_per_atom": 5.3, "centre_eV": -2.31, "lower_mark_eV": -5.6, "upper_mark_eV": -0.4}}, "shares_within_0.3_eV_of_the_valence_band_top_percent": {"O 2p": 88, "Zn 3d": 9, "Ba 5d": 1, "the rest": 2}, "shares_within_0.3_eV_of_the_conduction_band_bottom_percent": {"O 2p": 4, "Ba 5d": 2, "the rest": 93}, "shares_of_the_highest_filled_state_percent": {"O 2p": 88, "Zn 3d": 10, "Ba 5d": 1, "the rest": 1}, "shares_of_the_lowest_empty_state_percent": {"O 2p": 2, "Ba 5d": 2, "the rest": 96}}, "structure": {"cell": {"a": 9.157, "b": 5.585, "c": 5.164, "beta": 123.93}, "sites": [["Ba", "2a", 0, 0, 0], ["Zn", "2a", 0.2782, 0, 0.7747], ["Si", "2a", 0.5215, 0, 0.5176], ["O", "2a", 0.3278, 0, 0.1883], ["O", "2a", 0.498, 0, 0.809], ["O", "4b", 0.1309, 0.2641, 0.5337]], "relaxed_in": "r²SCAN", "starting_structure": "a calculated one from the Open Quantum Materials Database"}, "ground_state": {"method": "r²SCAN", "program": "our DFT code", "energy_above_hull_meV_per_atom": 83, "magnetic_order": "none"}, "notes_on_the_results": {"notes": ["The highest energy at which Ba 5p holds most of the states is −10.78 eV, and the next band begins 3.90 eV above that.", "The rest of the states lies in shells that aren't named, such as most elements' outer s, or in no orbital, as between the atoms. At the conduction-band bottom it is so large that the named shells are a poor description. Most metals' empty p shells aren't projected on, so their neighbours' counts and shares take in part of that weight.", "The remaining notes are on the crystal's structure and ground state.", "Another structure of this formula, one from the Materials Project in space group P6_3, lies 73 meV per atom below the crystal."]}, "run_times": {"this_property": ["Our DFT code, r²SCAN single point with density of states, 2 runs (7 atoms, 6×6×6 k-mesh, 13×13×13 k-mesh for the density of states): 20 to 25 s each on 16 vCPUs (AMD EPYC).", "Of these, the runs added for the analysis of the shells (methods run: r²SCAN) used 6.7 vCPU-minutes.", "Of these, the runs added for the analysis of the band edges (methods run: r²SCAN) used 5.3 vCPU-minutes.", "A calculation may also rest on runs that weren't added for it."]}}